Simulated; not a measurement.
{"material": "amorphous SiO₂/largely crystalline HfO₂ with an oxide layer of 75% Zr and 25% La", "family": "dipole layers between amorphous silica and largely crystalline hafnia", "design": {"dopant": "La", "codopant": "Zr", "share": 75}, "added_cations_1e14_per_cm2": {"La": 1.81, "Zr": 5.44}, "method": "Learned potentials made this structure. NEP89 quenched the two films, and PET-MAD relaxed them, and then, with every mass set to 25 u, melted the middle of the stack at 5000 K, held it at 3200 K for 4.5 ps, cooled it to 1400 K in 9 ps and then to 100 K, and relaxed it. r²SCAN at 500 eV (PAW, Γ point, dipole correction) then relaxed it for up to 12 steps, towards 0.12 eV/Å. Atoms tagged 0 stayed where the potentials put them, and those tagged 2 moved as one body. The undoped stacks' and crystalline oxides' values were calculated beforehand in the DFT code, with the same PAW files. A threshold shift is the vacuum step of a blank, which is the same stack with a layer of HfO₂, less this stack's.", "check_against_measurements": "This method missed its check: for six elements, differences between mean shifts were 0.32 V off, where 0.25 was allowed and predicting no change gives 0.44. That supports a large change's direction, and not its size. The other quantities are unchecked. No measured shift was compared for Zr.", "limits": "There is no silicon channel, gate metal or fixed charge, and the layer was put at the interface by hand. The potentials have no explicit long-range electrostatics. PET-MAD's energies favour large dipoles more than r²SCAN's do, so it probably exaggerates differences between layers. The slab's free faces can set its gap. The melt's height is fixed by an assumed volume for each oxide, which the added thickness mostly repeats.", "note": "This is one small glass. Its step scatters from glass to glass by 0.6 to 1.2 V, depending on the layer, so only the mean of many is a prediction. A state's shares are as the DFT code divides it among the atoms, and another division would give other shares.", "zero_of_the_shifts": "The blank only adds HfO₂ to HfO₂, which should shift nothing, yet its vacuum step lies 0.26 ± 0.05 V from that of the stack with no layer, for an unknown cause. So the zero of these shifts is unsure by about that much, and those from the blank were mostly more negative than the measured ones. This layer's mean shift is negative from the blank and positive from the stack with no layer, so the calculation doesn't show which way it moves a threshold.", "threshold_shift_of_all_cells_V": {"mean": -0.254, "standard_error": 0.067, "cells": 128, "mean_from_the_stack_with_no_layer": 0.01}, "r2SCAN": {"vacuum_step_hafnia_less_silica_eV": -1.991, "slab_gap_eV": 4.393, "highest_filled_state_shares": {"O": 0.95, "Si": 0.02, "Hf": 0.01, "La": 0.02, "Zr": 0.0}, "lowest_empty_state_shares": {"O": 0.39, "Si": 0.0, "Hf": 0.42, "La": 0.02, "Zr": 0.17}, "threshold_shift_V": 0.365, "largest_force_left_eV_per_angstrom": 0.106, "dopants": {"La": {"effective_coordination_number": 5.56, "oxygen_bond_angstrom": 2.412, "share_of_its_oxygens_on_Si": 0.27, "share_of_its_oxygens_on_Hf": 0.64}, "Zr": {"effective_coordination_number": 5.15, "oxygen_bond_angstrom": 2.066, "share_of_its_oxygens_on_Si": 0.41, "share_of_its_oxygens_on_Hf": 0.63}}, "Si_O_Si_bridges": 39, "oxygens_on_one_Si": 18, "O_O_bonds": 0}, "structure_from_the_learned_potentials": {"cell_angstrom": [10.5, 10.5, 29.0], "elements": "O Si O O O O O O O O O O O Si Si Si O O Si Si O O O O Si Si O Si Si O Si O Si O O O O Si O Si Si O O O Si O O O O O Si O O O O O O O Si O Si O Si O O Si Si Si Si O O O O Hf O O O Hf O O O Hf O O Hf O O Hf Hf O O Hf O O O O Hf O O O O Hf Hf O Hf O Hf Hf O Hf O O O Hf O O Hf O O Hf O O O Hf Hf O Hf O O O O Hf Hf O O Hf O O O O O Hf O O O O O O O O La Zr O O O O Zr Zr O Zr O Zr Zr O La O O", "tags": "10011000111011110011001000001110011011000111110101101001111000011100110012112122211122112221111112212122222121121222112122112111221221122111222111111111111111111111111", "positions_angstrom": [[9.884, 3.88, 14.114], [8.002, 7.991, 5.897], [7.133, 3.147, 7.268], [7.943, 6.49, 9.255], [2.865, 5.663, 10.934], [8.863, 3.274, 5.36], [6.727, 7.056, 5.511], [1.797, 2.548, 8.347], [9.108, 9.149, 15.684], [5.293, 2.694, 14.991], [5.64, 7.183, 18.361], [3.029, 1.208, 6.433], [1.003, 9.971, 11.973], [7.433, 8.912, 10.839], [0.768, 3.296, 13.501], [4.775, 4.162, 14.546], [7.755, 9.486, 5.236], [6.931, 1.698, 5.012], [8.116, 3.058, 10.404], [3.995, 0.501, 11.952], [6.109, 5.636, 7.644], [7.339, 0.576, 7.372], [9.725, 3.254, 10.038], [2.779, 5.827, 8.249], [5.842, 5.8, 6.056], [6.678, 1.872, 8.139], [9.803, 2.257, 7.816], [6.895, 0.259, 5.813], [4.593, 9.231, 9.469], [4.153, 4.567, 13.099], [2.872, 5.488, 12.562], [10.271, 7.116, 8.028], [10.006, 3.238, 6.498], [2.69, 1.459, 11.85], [7.882, 2.78, 11.977], [5.298, 10.439, 5.815], [7.173, 4.266, 9.898], [1.865, 1.224, 15.494], [10.113, 4.796, 6.944], [2.876, 5.554, 6.649], [8.895, 7.682, 8.687], [7.363, 1.834, 9.592], [1.802, 2.547, 14.529], [6.194, 9.044, 9.735], [9.928, 7.797, 15.231], [0.333, 2.144, 12.433], [8.03, 8.326, 7.482], [5.185, 5.857, 9.885], [1.516, 6.285, 6.064], [5.28, 1.334, 12.371], [1.145, 1.03, 11.577], [4.183, 9.732, 7.981], [7.666, 10.246, 11.758], [0.881, 2.665, 5.848], [4.234, 6.1, 5.926], [8.833, 8.688, 9.969], [2.552, 4.666, 18.174], [4.11, 10.371, 10.476], [3.626, 6.277, 9.632], [3.01, 3.944, 6.456], [10.464, 6.344, 6.605], [6.355, 4.455, 5.241], [4.367, 0.51, 7.019], [1.556, 4.609, 12.941], [0.628, 1.098, 10.045], [6.621, 5.579, 9.174], [2.219, 2.569, 6.767], [7.271, 3.165, 5.656], [0.283, 2.351, 9.098], [3.693, 7.898, 9.707], [9.401, 7.14, 5.598], [5.075, 1.674, 7.921], [3.852, 7.217, 20.226], [9.17, 10.065, 23.561], [3.354, 1.04, 16.087], [0.439, 1.938, 20.277], [5.67, 8.602, 22.167], [7.31, 3.058, 18.288], [2.17, 0.824, 21.981], [2.171, 3.35, 22.169], [7.42, 0.859, 23.936], [9.143, 6.0, 19.885], [1.426, 10.325, 14.783], [6.348, 7.61, 15.786], [7.419, 7.483, 22.457], [3.918, 6.109, 23.928], [2.284, 2.126, 18.475], [7.174, 1.176, 12.957], [2.17, 10.067, 23.562], [3.921, 8.917, 23.988], [9.168, 0.819, 21.978], [5.672, 0.541, 19.801], [9.254, 2.287, 18.327], [0.3, 4.722, 19.549], [0.561, 4.556, 16.638], [7.984, 4.028, 16.677], [5.367, 0.938, 16.12], [3.92, 0.859, 23.932], [2.17, 8.6, 22.17], [3.736, 9.718, 12.973], [5.671, 6.076, 21.976], [1.996, 5.944, 16.601], [3.92, 2.234, 22.461], [9.17, 3.345, 22.172], [5.67, 4.818, 23.557], [7.417, 3.669, 23.987], [3.918, 7.485, 22.459], [2.125, 0.596, 19.876], [7.419, 8.917, 23.984], [5.782, 5.858, 19.88], [3.963, 1.958, 20.366], [0.421, 3.666, 23.987], [8.526, 1.382, 14.461], [5.671, 10.068, 23.561], [9.172, 8.596, 22.169], [0.417, 6.107, 23.937], [9.199, 0.717, 19.808], [7.396, 7.089, 20.386], [9.173, 6.069, 21.976], [2.162, 5.8, 19.931], [2.164, 6.073, 21.978], [3.92, 3.668, 23.987], [1.987, 7.088, 18.386], [0.595, 3.221, 18.116], [0.419, 7.48, 22.462], [7.372, 1.044, 16.951], [3.948, 3.292, 18.825], [3.957, 9.94, 20.043], [0.42, 8.916, 23.988], [7.419, 6.11, 23.928], [7.601, 4.681, 19.544], [2.17, 4.817, 23.56], [7.419, 2.232, 22.462], [9.238, 7.275, 18.367], [3.987, 4.686, 20.26], [0.42, 2.231, 22.461], [5.67, 3.351, 22.166], [0.444, 7.196, 20.361], [5.518, 4.568, 18.101], [0.112, 7.914, 13.791], [5.672, 0.825, 21.98], [9.17, 4.816, 23.561], [0.418, 0.857, 23.932], [6.089, 10.405, 14.611], [3.683, 7.322, 16.589], [8.889, 6.542, 15.231], [3.763, 4.884, 15.67], [2.914, 6.982, 13.262], [5.463, 2.006, 18.222], [0.657, 7.505, 16.295], [7.434, 8.741, 17.67], [8.33, 4.724, 14.937], [2.117, 9.679, 18.296], [0.38, 9.919, 20.169], [5.231, 9.903, 17.768], [7.36, 2.005, 20.194], [9.209, 0.685, 16.126], [5.31, 6.155, 16.558], [6.157, 5.105, 14.734], [0.385, 8.536, 18.657], [9.517, 10.06, 18.081], [3.806, 8.512, 18.504], [1.786, 8.91, 13.392], [7.385, 10.014, 19.724], [5.605, 8.256, 13.653], [0.595, 1.563, 16.535], [6.943, 7.824, 11.942]]}, "structure_after_r2SCAN": {"cell_angstrom": [10.5, 10.5, 29.0], "elements": "O Si O O O O O O O O O O O Si Si Si O O Si Si O O O O Si Si O Si Si O Si O Si O O O O Si O Si Si O O O Si O O O O O Si O O O O O O O Si O Si O Si O O Si Si Si Si O O O O Hf O O O Hf O O O Hf O O Hf O O Hf Hf O O Hf O O O O Hf O O O O Hf Hf O Hf O Hf Hf O Hf O O O Hf O O Hf O O Hf O O O Hf Hf O Hf O O O O Hf Hf O O Hf O O O O O Hf O O O O O O O O La Zr O O O O Zr Zr O Zr O Zr Zr O La O O", "tags": "10011000111011110011001000001110011011000111110101101001111000011100110012112122211122112221111112212122222121121222112122112111221221122111222111111111111111111111111", "positions_angstrom": [[9.917, 3.776, 14.048], [8.002, 7.991, 5.897], [7.133, 3.147, 7.268], [7.947, 6.49, 9.253], [2.825, 5.658, 10.883], [8.863, 3.274, 5.36], [6.727, 7.056, 5.511], [1.797, 2.548, 8.347], [9.086, 9.078, 15.496], [5.305, 2.644, 14.89], [5.651, 7.105, 18.186], [3.029, 1.208, 6.433], [1.046, 9.885, 11.845], [7.412, 8.805, 10.787], [0.784, 3.21, 13.406], [4.765, 4.09, 14.391], [7.755, 9.486, 5.236], [6.931, 1.698, 5.012], [8.117, 3.077, 10.401], [4.001, 0.506, 11.899], [6.109, 5.636, 7.644], [7.339, 0.576, 7.372], [9.732, 3.257, 10.04], [2.779, 5.827, 8.249], [5.842, 5.8, 6.056], [6.678, 1.872, 8.139], [9.803, 2.257, 7.816], [6.895, 0.259, 5.813], [4.608, 9.194, 9.441], [4.122, 4.459, 12.948], [2.851, 5.421, 12.488], [10.271, 7.116, 8.028], [10.006, 3.238, 6.498], [2.678, 1.418, 11.712], [7.866, 2.786, 11.975], [5.298, 10.439, 5.815], [7.166, 4.285, 9.919], [1.885, 1.155, 15.36], [10.113, 4.796, 6.944], [2.876, 5.554, 6.649], [8.895, 7.682, 8.687], [7.367, 1.849, 9.592], [1.864, 2.484, 14.404], [6.189, 8.885, 9.673], [9.908, 7.728, 15.032], [0.329, 2.039, 12.372], [8.03, 8.326, 7.482], [5.17, 5.876, 9.873], [1.516, 6.285, 6.064], [5.219, 1.413, 12.373], [1.141, 0.953, 11.482], [4.183, 9.732, 7.981], [7.46, 10.134, 11.752], [0.881, 2.665, 5.848], [4.234, 6.1, 5.926], [8.841, 8.698, 9.96], [2.578, 4.616, 17.989], [4.262, 10.379, 10.447], [3.613, 6.284, 9.614], [3.01, 3.944, 6.456], [10.464, 6.344, 6.605], [6.355, 4.455, 5.241], [4.367, 0.51, 7.019], [1.528, 4.544, 12.841], [0.584, 1.05, 9.972], [6.614, 5.591, 9.175], [2.219, 2.569, 6.767], [7.271, 3.165, 5.656], [0.28, 2.353, 9.086], [3.652, 7.908, 9.717], [9.401, 7.14, 5.598], [5.075, 1.674, 7.921], [3.846, 7.137, 20.029], [9.18, 9.96, 23.363], [3.364, 0.967, 15.971], [0.446, 1.85, 20.097], [5.68, 8.497, 21.97], [7.326, 2.971, 18.073], [2.18, 0.72, 21.783], [2.181, 3.245, 21.972], [7.431, 0.754, 23.739], [9.162, 5.918, 19.688], [1.424, 10.262, 14.657], [6.356, 7.538, 15.623], [7.43, 7.378, 22.26], [3.929, 6.004, 23.731], [2.288, 2.069, 18.317], [7.116, 1.153, 12.894], [2.181, 9.962, 23.365], [3.932, 8.812, 23.791], [9.178, 0.714, 21.78], [5.676, 0.462, 19.607], [9.275, 2.237, 18.156], [0.317, 4.649, 19.378], [0.575, 4.512, 16.486], [7.964, 3.989, 16.478], [5.374, 0.894, 16.009], [3.931, 0.754, 23.735], [2.181, 8.495, 21.972], [3.741, 9.702, 12.893], [5.681, 5.971, 21.778], [1.997, 5.889, 16.402], [3.93, 2.129, 22.264], [9.18, 3.24, 21.975], [5.681, 4.713, 23.36], [7.427, 3.564, 23.79], [3.929, 7.38, 22.262], [2.134, 0.508, 19.68], [7.429, 8.812, 23.786], [5.815, 5.764, 19.683], [3.988, 1.871, 20.171], [0.432, 3.561, 23.79], [8.509, 1.363, 14.356], [5.681, 9.963, 23.363], [9.182, 8.491, 21.972], [0.428, 6.002, 23.74], [9.204, 0.642, 19.616], [7.411, 7.001, 20.192], [9.184, 5.964, 21.779], [2.174, 5.732, 19.73], [2.175, 5.968, 21.781], [3.931, 3.563, 23.789], [1.976, 7.021, 18.183], [0.606, 3.16, 17.941], [0.43, 7.375, 22.265], [7.397, 1.026, 16.81], [3.953, 3.233, 18.648], [3.968, 9.852, 19.86], [0.431, 8.811, 23.791], [7.43, 6.005, 23.731], [7.629, 4.608, 19.333], [2.18, 4.712, 23.363], [7.429, 2.127, 22.265], [9.259, 7.193, 18.17], [4.003, 4.602, 20.09], [0.431, 2.126, 22.264], [5.68, 3.246, 21.969], [0.456, 7.121, 20.168], [5.527, 4.497, 17.918], [0.09, 7.883, 13.592], [5.683, 0.72, 21.783], [9.181, 4.712, 23.363], [0.428, 0.752, 23.735], [6.124, 10.38, 14.504], [3.699, 7.259, 16.424], [8.88, 6.464, 15.012], [3.758, 4.817, 15.508], [2.902, 6.887, 13.24], [5.457, 1.939, 18.036], [0.652, 7.451, 16.085], [7.451, 8.657, 17.492], [8.313, 4.637, 14.717], [2.132, 9.606, 18.112], [0.386, 9.837, 19.972], [5.25, 9.833, 17.6], [7.363, 1.931, 19.999], [9.237, 0.616, 15.967], [5.316, 6.081, 16.378], [6.13, 5.046, 14.558], [0.395, 8.459, 18.457], [9.526, 9.998, 17.889], [3.818, 8.428, 18.32], [1.805, 8.83, 13.277], [7.399, 9.947, 19.546], [5.693, 8.253, 13.501], [0.609, 1.511, 16.379], [7.031, 7.647, 11.849]]}, "run_times": ["melt and quench of 2 cells with the learned potential PET-MAD, 64 runs (167 atoms): 2,457 to 5,868 s each on 4 vCPUs (AMD EPYC, Intel Xeon).", "r²SCAN relaxation, 128 runs (167 atoms): 83 to 925 s each on 16 vCPUs (AMD EPYC, Intel Xeon).", "HSE06 single point, 4 runs (167 atoms): 431 to 597 s each on 16 vCPUs (AMD EPYC)."]}